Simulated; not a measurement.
{"formula": "NiAu2GeO4", "space_group": "P2/m", "property": "magnetic ordering temperature, exchange couplings and magnons", "method": {"name": "r²SCAN+U (U = 2.4 eV on Ni) fit to collinear orders' energies, with a classical Monte Carlo", "program": "The DFT code and UppASD 6.0.2", "known_error": "On oxides and fluorides with a U it was mostly too low, and came within a quarter of the measured ordering temperature for 7 of 9 in our first test but only 1 of 11 in a second, where it gave 0.1 to 2 times the measured one, and it was far too high for a ferromagnetic iodide."}, "notes": ["The couplings are from the energies of collinear orders, with the relaxed crystal held. 20 runs were made, in cells of up to 32 atoms. The k-meshes have 48 to 120 points.", "The magnons are from linear spin-wave theory without anisotropy.", "The Curie–Weiss temperature is much rougher than an ordering temperature, and can have the wrong sign where couplings compete.", "A coupling's neighbours are the number of such pairs that an atom of its first site has, on average.", "With the same couplings, quantum spins S would have mean-field and Curie–Weiss temperatures (S + 1)/S times as large as these classical ones.", "With a U the couplings and magnons may still be too strong. Classical spins order too low, which can hide that in the temperature.", "The values leave out spin–orbit coupling.", "The remaining notes are on the crystal's structure and ground state.", "The ground state's two gaps alone don't show whether spin–orbit coupling has inverted the bands.", "In our tests on oxides of divalent Mn or Ni, the gap in r²SCAN with a U was mostly too narrow, by up to 1.8 eV.", "r²SCAN+U can choose the wrong magnetic order, or give one to a crystal that really has none."], "values": {"neel_temperature_K": 19, "mean_field_temperature_K": 34, "curie_weiss_temperature_K": -2.3, "model_keeps_the_order": true, "magnon_bandwidth_meV": 15, "fastest_magnon_speed_km_per_s": 3.6, "slowest_magnon_speed_km_per_s": 0.65, "mean_spins_with_what_they_induce_μB": {"Ni": 2.0}, "chief_couplings": [{"pair": "Ni–Ni", "distance_Å": 2.98, "neighbours": 2, "spins": "parallel", "J_meV": 2.55}, {"pair": "Ni–Ni", "distance_Å": 5.23, "neighbours": 2, "spins": "opposed", "J_meV": 0.05}, {"pair": "Ni–Ni", "distance_Å": 5.95, "neighbours": 2, "spins": "parallel", "J_meV": -0.53}, {"pair": "Ni–Ni", "distance_Å": 6.01, "neighbours": 4, "spins": "opposed", "J_meV": -1.16}, {"pair": "Ni–Ni", "distance_Å": 6.43, "neighbours": 2, "spins": "opposed", "J_meV": -0.16}, {"pair": "Ni–Ni", "distance_Å": 7.08, "neighbours": 4, "spins": "opposed", "J_meV": 0.05}]}, "structure": {"cell": {"a": 5.226, "b": 2.977, "c": 6.428, "beta": 107.55}, "sites": [["Ni", "1a", 0, 0, 0], ["Au", "1f", 0, 0.5, 0.5], ["Au", "1g", 0.5, 0, 0.5], ["Ge", "1e", 0.5, 0.5, 0], ["O", "2m", 0.4096, 0, 0.161], ["O", "2n", 0.1369, 0.5, 0.8411]], "relaxed_in": "r²SCAN+U (U = 2.4 eV on Ni)", "starting_structure": "a calculated one, made by putting other elements into a structure from the Materials Project or the Crystallography Open Database and relaxing it with the learned potential PET-OMat"}, "ground_state": {"method": "r²SCAN+U", "program": "dft", "energy_above_hull_meV_per_atom": 22, "magnetic_order": "antiferromagnetic"}, "notes_on_the_results": {"notes": ["They are fitted to E = −Σ J e·e over pairs of unit vectors, so a positive J favours parallel spins. There are 7 couplings, out to 7.1 Å, which take in those of longer bonds. Of the couplings, 1 is too small to tell from none, and taken as none. The fit misses the energies by 0.04 meV per spin, where those energies span 10 meV per spin.", "All of one atom's couplings add up to: Ni +8.70 meV. In such a sum each counts as positive where it favours this order. In the model, parallel spins lie 4.6 meV per spin above this order, with the structure held.", "In the model this order is stable against every small turn, so no spiral, canting or other order lies lower."]}, "run_times": {"this_property": ["r²SCAN+U single point, 20 runs (spin-polarised): from 10 s (16 atoms, 96 k-points) to 38 s (32 atoms, 75 k-points) on 16 vCPUs, summing to 5.6 min.", "UppASD, classical Heisenberg Monte Carlo temperature scan with the model's ground state and spin waves (2 spins and 16 couplings per cell, supercells of some thousands of spins): 20 s on 16 vCPUs (AMD EPYC).", "Together these used 95 vCPU-minutes."]}}